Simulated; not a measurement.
{"formula": "Nb4Al2C", "space_group": "Fd-3m", "property": "Bader charges", "method": {"name": "r²SCAN, with Bader's analysis of the density", "program": "our DFT code", "known_error": "In our tests on over 100 crystals, our DFT code's and VASP's mean charges of an element differed by 0.01 e in the median, and by about 0.3 e at most, in perchlorates, where our DFT code's match a calculation with all the electrons."}, "notes": ["Sites are numbered by element in the order of the structure's list, and are given only where an element's atoms differ by 0.05 e or more.", "A Bader charge is not an oxidation state: in a salt it's usually smaller, and in an alloy it also counts how the atoms share the space.", "Our own script averages the atoms' charges, and gives any maximum of the density on a bond between two like atoms of a non-metal or metalloid to those atoms.", "Electrons between the atoms, as in an electride, count as an atom's unless the density has a maximum there."], "structure": {"origin_choice": 2, "cell": {"a": 11.98}, "sites": [["Nb", "16c", 0, 0, 0], ["Nb", "48f", 0.4329, 0.125, 0.125], ["Al", "32e", 0.2157, 0.2157, 0.2157], ["C", "16d", 0.5, 0.5, 0.5]], "relaxed_in": "r²SCAN", "starting_structure": "a calculated one from the Alexandria database"}, "values": {"mean_charges_e": {"Nb": 0.52, "Al": -0.09, "C": -1.89}, "charges_of_unlike_sites_e": {"Nb1": -0.49, "Nb2": 0.85}, "mean_basin_volumes_Å3": {"Nb": 16.7, "Al": 14.2, "C": 12.4}}, "ground_state": {"method": "r²SCAN", "program": "our DFT code", "energy_above_hull_meV_per_atom": 67, "magnetic_order": "none"}, "run_times": {"this_property": ["Our DFT code, r²SCAN single point with Bader charges (28 atoms, 6×6×6 k-mesh): 76 s on 16 vCPUs (Intel Xeon)."]}}